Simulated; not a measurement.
{"property": "adsorption energy", "adsorbate": "Si2H6", "adsorbate_name": "disilane", "adsorbate_formula": "H6Si2", "surface": "bare cubic TaN(100), distorted", "definition": "The energy of the slab with one adsorbate, less those of the relaxed clean slab and the free adsorbate, so that a negative one means binding. It has no zero-point, thermal or spin–orbit term.", "method": "Plane-wave PAW DFT, with a dipole correction and Gaussian smearing of 0.2 eV, extrapolated to none. r²SCAN+rVV10 relaxed the slabs at a cutoff of 570 eV with a Γ-centred 3×3 mesh. rev-vdW-DF2, vdW-DF2 and RPBE each relaxed the lowest structure and its references again, with no search of its own (so a looser form may be lower in it) and with the slab scaled to its own lattice, at 510 eV (570 for vdW-DF2). The free adsorbate is in a box, at Γ with 0.01 eV of smearing. The DFT code's cutoffs are the middle of a smooth edge, and its single points have its search for lower electronic states. The slab's runs have no spin.", "slab": "The slab was cut from the bulk crystal, with 3 atomic layers. The lowest is held at the bulk's places. The best arrangements from annealing with the learned potential PET-MAD-S were at most 0.01 eV lower in DFT. Its cell has 48 Ta and 48 N, and one adsorbate on one side, which is 0.65 per nm².", "search": "The learned potential PET-MAD with D3 and another learned potential proposed poses from 240 starts and 48 further moves. DFT took a few steps in 11 trials, and went on to relax 5. The search was for the whole molecule, and didn't look for its reactions, whose products may lie much lower. Starts were put in contact, so a barrier may lie between the gas and a structure here.", "known_errors": "Against 5 measured energies of small molecules on RuO₂, IrO₂ and TiN, r²SCAN+rVV10 failed our check. It missed them by 0.47 eV on average (41% of their mean), mostly binding too strongly. The other methods' errors in the energies were 31% in rev-vdW-DF2, 17% in vdW-DF2 and 36% in RPBE. None of those adsorbates had Si. Against the RPA on its own structures, on Cu, Ru, Mo and TiN, r²SCAN+rVV10 bound molecules more strongly by 0.42 eV on average (44%, in 38 cases), and atoms and radicals by 0.45 eV (12%, in 17). rev-vdW-DF2 did so by 21% and 13%. In 70 random cases, two searches that were at least as thorough as this one differed by over 0.05 eV in five (by up to 1.2 eV, or about 50%), and in a sixth only one of them found a minimum with the molecule whole. So a lower structure is missed in a few per cent or more. In 25 cases, 1.3 to 2 times the area moved the energy by 0.02 eV on average (1%), and 0.19 at most. On ten metallic faces two more held layers moved CO's and O's energies by 0.06 eV on average (2%), and by 0.13 at most. ", "notes": ["Real cubic TaN has vacancies. This perfect, thin slab distorts, which lifts one top N in four and lowers the energy by about 0.17 eV for each top Ta. That pattern is this cell's, not a measured one, and an adsorbate can change it.", "The energies here count from a higher, metastable form."], "doubts": ["Some of these results are doubtful; see the notes after them."], "adsorption_energy_eV": {"r²SCAN+rVV10": -1.51, "rev-vdW-DF2": -1.29, "RPBE": -0.33}, "lower_product_from_another_start": {"about": "So in r²SCAN+rVV10 the whole adsorbate is at best metastable. The barrier to this wasn't calculated and may be high, and other products may lie lower.", "binding": "It is split into 2 × SiH3 (bonded to the surface's Ta). Within the adsorbate 1 Si–Si bond opened.", "energy_from_the_same_zero_eV": {"r²SCAN+rVV10": -2.52, "rev-vdW-DF2": -2.21, "vdW-DF2": -1.78, "RPBE": -1.21}}, "log10_of_the_desorption_rate_per_s": {"about": "Only an estimate, which takes the binding energy for the barrier. Its prefactor of 1e15 per second is assumed, and could be off by two or three powers of ten. Each 0.1 eV of error in the energy is about another, and r²SCAN+rVV10 mostly binds too strongly, so the true rate is probably higher, and may lie outside the range. A reaction may come first.", "150 °C": {"r²SCAN+rVV10": -3, "range_over_the_functionals": [-3, 11]}, "300 °C": {"r²SCAN+rVV10": 2, "range_over_the_functionals": [2, 12]}}, "in_r²SCAN+rVV10": {"geometry": {"about": "A bond here is a distance within 0.4 Å of the sum of two covalent radii, or 0.3 Å with H.", "binding": "1 of its Si is bonded to 1 N of the surface; 3 of its H are each bonded to 1 Ta of the surface.", "bonds_to_the_surface": {"adsorbate Si (which had bonds to 3 H and 1 Si) to surface N (which had bonds to 5 Ta)": {"ang": [1.75], "bond_index_ICOBI": [0.77]}, "adsorbate H (which had bonds to 1 Si) to surface Ta (which had 5 N among its neighbours)": {"ang": [1.96, 1.99, 2.24], "bond_index_ICOBI": [0.31, 0.29, 0.14]}}, "height_of_its_lowest_Si_over_the_outermost_N_ang": 1.74, "its_most_changed_bonds_free_and_adsorbed_ang": {"Si–H": [[1.485, 1.71], [1.485, 1.707], [1.485, 1.559], [1.485, 1.495]], "Si–Si": [[2.335, 2.348]]}, "largest_move_in_the_slab_but_for_H_ang": {"N": 0.63}, "shortest_distance_to_its_periodic_images_ang": 8.64}, "parts_of_the_energy_eV": {"straining_the_slab": 0.44, "straining_the_adsorbate": 3.22, "joining_the_two_in_those_shapes": -5.17}, "rVV10's_term_within_the_whole_eV": -0.43, "bader_charges_e": {"warning": "Some basins in these runs were ill defined or lay off the nuclei, so these charges are less sure than usual.", "net_on_the_adsorbate's_atoms": 0.09, "at_its_closest_bonds_before_and_after": {"adsorbate Si (which had bonds to 3 H and 1 Si)": [2.05, 1.94], "surface N (which had bonds to 5 Ta)": [-1.76, -2.07], "adsorbate H (which had bonds to 1 Si)": [-0.68, -0.64], "surface Ta (which had 5 N among its neighbours)": [1.81, 1.85]}}, "dipole_of_the_free_adsorbate_debye": 0.0, "work_function_clean_and_covered_eV": [3.35, 3.46], "d_band_centre_of_the_clean_site_from_the_fermi_level_eV": {"Ta": 0.54}, "other_relaxed_structures": [{"binding": "1 of its Si is bonded to 1 N and 2 Ta of the surface; 4 of its H are each bonded to 1 Ta of the surface.", "closest_bonds": ["adsorbate Si (which had bonds to 3 H and 1 Si) to surface Ta (which had 5 N among its neighbours), 2.65 Å", "adsorbate Si (which had bonds to 3 H and 1 Si) to surface Ta (which had 5 N among its neighbours), 2.65 Å"], "energy_from_the_same_zero_eV": -1.51}], "structure": {"about": "In Å, from the slab's nearest atom, with z along the outward normal.", "cell_ang": [[12.409, 0.0, 0.0], [0.0, 12.409, 0.0], [0.0, 0.0, 26.0]], "adsorbate": ["Si -0.08 0.07 1.74", "H -1.29 -1.13 1.78", "H -1.17 1.15 2.01", "H 1.10 1.30 1.79", "Si 1.11 -1.14 3.36", "H 0.85 -2.60 3.30", "H 0.57 -0.64 4.66", "H 2.57 -0.85 3.35"], "nearest_atoms_of_the_slab": ["N 0.00 0.00 0.00", "Ta -1.71 -1.60 -0.08", "Ta 1.67 1.68 -0.08", "Ta -1.75 1.71 -0.08", "N -3.20 0.03 0.17", "N -0.02 3.14 0.03", "N 3.06 -0.02 0.18", "N 0.00 -3.12 0.04", "N -3.12 -3.13 0.43", "N 3.17 3.14 0.40", "Ta 1.73 -1.72 -0.08", "N -3.16 3.16 0.64", "N 3.14 -3.13 0.60", "Ta 1.63 4.59 -0.12", "Ta -4.58 -1.63 -0.13"]}}, "as_the_other_functionals_relaxed_it": {"rev-vdW-DF2": {"lattice_longer_by_percent": 0.4, "bond_from_its_Si_to_N_ang": 1.76}, "vdW-DF2": {"lattice_longer_by_percent": 2.9, "binding": "2 of its H are each bonded to 1 Ta of the surface; 1 of its Si is bonded to 1 N and 1 Ta of the surface. Within the slab 1 Ta–N bond opened and 2 Ta–N bonds formed.", "bond_from_its_H_to_Ta_ang": 1.94}, "RPBE": {"lattice_longer_by_percent": 1.2, "bond_from_its_Si_to_N_ang": 1.78}}, "orbital_levels_from_the_vacuum_eV": {"about": "An empty level within 1.2 eV of the vacuum is left out.", "r²SCAN+rVV10": {"free_adsorbate": {"highest_filled": -7.5}}}, "notes_on_the_results": {"doubts": ["An atom of the slab more than 5 Å from the adsorbate moved by 0.6 Å, so the value may depend on the size of the cell."]}, "runs_below": "They are those on the slab with its adsorbate, and any that ran out of memory. The references' had like inputs, and are left out with their warnings. The first steps were stopped after six on purpose, which the DFT code can call a failure.", "run_times": ["run in the DFT code that needed more memory, 23 runs: 126 to 700 s each on 8 vCPUs (AMD EPYC, Intel Xeon).", "relaxations with a learned potential, and not DFT (104 atoms): 35 s on one shared H100.", "search for poses with the learned potential PET-MAD-S 1.6.0 and D3 (104 atoms): 901 s on 16 vCPUs (AMD EPYC).", "r²SCAN+rVV10 first steps from several poses in the DFT code, 4 runs (104 atoms): 507 to 2,136 s each on 16 vCPUs (AMD EPYC).", "r²SCAN+rVV10 relaxation, 5 runs (104 atoms): 449 to 1,141 s each on 16 vCPUs (AMD EPYC).", "r²SCAN+rVV10 single point, 3 runs (104 atoms): 571 to 1,200 s each on 16 vCPUs (AMD EPYC, Intel Xeon).", "rev-vdW-DF2 relaxation, 2 runs (104 atoms): 427 to 558 s each on 16 vCPUs (AMD EPYC, Intel Xeon).", "rev-vdW-DF2 single point, 2 runs (104 atoms): 147 to 227 s each on 16 vCPUs (AMD EPYC).", "vdW-DF2 relaxation, 2 runs (104 atoms): 785 to 1,625 s each on 16 vCPUs (AMD EPYC).", "vdW-DF2 single point, 2 runs (104 atoms): 165 to 195 s each on 16 vCPUs (AMD EPYC).", "RPBE relaxation, 2 runs (104 atoms): 474 to 621 s each on 16 vCPUs (AMD EPYC).", "RPBE single point, 2 runs (104 atoms): 131 to 143 s each on 16 vCPUs (AMD EPYC)."]}